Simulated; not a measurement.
{"formula": "HgMnSe2", "space_group": "P3m1", "property": "effective masses", "method": {"name": "r²SCAN+rVV10 without spin–orbit coupling or phonons, as the bare bands' conductivity masses, averaged over each edge's carriers at 300 K", "program": "The DFT code and BoltzTraP2 26.3.1", "known_error": "We have no test on magnets, whose masses depend strongly on the functional."}, "notes": ["A carrier's mass is the harmonic mean over directions.", "The distance to the next band is the least at one k-point, among the states within 0.1 eV of the edge.", "Spin–orbit coupling splits a degenerate valence top, and can make the holes' density-of-states mass lighter.", "The moments are held in their order, which a real crystal may have lost at 300 K. Another order, even of nearly the same energy, can halve or double a heavy mass.", "Values are capped at 50 mₑ. A heavier mass is only rough, and the interpolation's noise can make it far too light.", "The remaining notes are on the crystal's structure and ground state.", "r²SCAN+rVV10 can choose the wrong magnetic order, or give one to a crystal that really has none."], "caution": "Some of these results are doubtful; see the notes after them.", "structure": {"cell": {"a": 3.523, "c": 8.876}, "sites": [["Hg", "1a", 0, 0, 0], ["Mn", "1b", "1/3", "2/3", 0.4792], ["Se", "1a", 0, 0, 0.6381], ["Se", "1c", "2/3", "1/3", 0.3203]], "relaxed_in": "r²SCAN+rVV10", "starting_structure": "a calculated one from the Alexandria database"}, "values": {"electron_mass_mₑ": 0.66, "electron_masses_by_direction_mₑ": {"in the ab plane": 0.45, "along c": 6.3}, "electron_density_of_states_mass_mₑ": 3.2, "effective_density_of_conduction_states_at_300_K_per_cm3": 1.4e+20, "distance_to_the_next_conduction_band_of_its_spin_eV": 0.46, "hole_mass_mₑ": 0.94, "hole_masses_by_direction_mₑ": {"in the ab plane": 0.63, "along c": "over 50"}, "hole_density_of_states_mass_mₑ": 2.1, "effective_density_of_valence_states_at_300_K_per_cm3": 7.7e+19, "distance_to_the_next_valence_band_of_its_spin_eV": 0.0}, "ground_state": {"method": "r²SCAN+rVV10", "program": "dft", "energy_above_hull_meV_per_atom": 110, "magnetic_order": "antiferromagnetic"}, "notes_on_the_results": {"notes": ["Spin–orbit coupling, which is left out, takes much of r²SCAN+rVV10's gap, so the real masses may be far from these, and even several times lighter.", "Holes: 0.63 mₑ in the ab plane and over 660 along c, with a harmonic mean of 0.94. Their density-of-states mass, with all bands and valleys, is 2.11 mₑ. Two bands of one spin meet at the edge, to within 5 meV.", "The real crystal may be a metal, without these band edges.", "The magnetic cell is twice as large as the crystal's primitive cell. That folds the bands, so the next band can be the same one, brought from another wavevector.", "The remaining notes are on the crystal's structure and ground state.", "The crystal's strongest bonds, judged by their lengths, formed layers before its relaxation, and now form a three-dimensional network.", "Another structure of this formula, one built by analogy with a form of ZnMnSe₂, in space group R3m, lies 71 meV per atom below the crystal.", "Calculated moments can open a gap as narrow as this crystal's in one that is really a metal, as r²SCAN's do in TaSe₂, though a real gap may also be wider."]}, "run_times": {"this_property": ["r²SCAN+rVV10 single point with band energies, 7 runs (8 atoms, 1,444 k-points, spin-polarised): from 23 s (bands at 249 k-points) to 98 s (bands at 320 k-points) on 16 vCPUs, summing to 5.5 min.", "BoltzTraP2, band interpolation and Boltzmann transport (8 atoms, 12 bands, 737 irreducible k-points): 23 s on 4 vCPUs (AMD EPYC).", "Together these used 89 vCPU-minutes."]}}